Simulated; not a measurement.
{"formula": "Y2Mo3O12", "space_group": "P-42_1m", "property": "point defect", "of": {"defect": "interstitial H"}, "method": {"name": "DD-RSH-CAM supercell at one k-point, with the atoms held where r²SCAN left them after a search in PBEsol, and corrected for its size", "program": "VASP 6.6.1, with our DFT code for the band gap and the permittivities, and pydefect 0.10.1 for the correction"}, "notes": ["Charges from +1 to −1 were calculated, in a supercell of 68 atoms whose images lie 10.4 Å apart. There, at one mean-value k-point, away from Γ, VASP relaxed eleven defect structures with PBEsol, and then, with r²SCAN, the best at each charge that the defect held. A relaxation stops, often at its first step in the second functional, once it is predicted to gain under 4 meV more in the first or 8 meV in the second, and that gain is counted. One that runs out of steps may have up to 50 meV left. The size correction (after Kumagai and Oba) uses a static permittivity of 8.0 to 8.3 by axis.", "VASP then ran DD-RSH-CAM on four of the defect's structures and on the perfect cell, with the atoms held. Those are the states that were stable in r²SCAN or might become so, and the hybrid hasn't tested any other charge. The valence-band top is the perfect cell's highest level, moved by r²SCAN's step from its k-point to the true top, and the gap of 7.0 eV is DD-RSH-CAM's by our DFT code. DD-RSH-CAM's share of exact exchange falls from 100% at short range to 31% at long range, which is the inverse of the crystal's electronic permittivity, and is half way between at 0.4 Å. Where a band edge is made of d levels whose shell isn't full, DD-RSH-CAM's gap can be far too wide: by 1 to 3 eV in the monoxides from MnO to NiO (Liu et al., 2020, J. Phys.: Condens. Matter 32, 015502). In our tests it is 0.7 eV too wide in TiO₂, whose shell is empty, and in LiCoO₂, whose cobalt has no moment, it is 6.5 eV where HSE06 gives 4.2.", "Only its likeliest places were calculated, so a lower one may have been missed. Only the nearest neighbours are listed, so longer bonds may be left out.", "The remaining notes are on the crystal's structure and ground state.", "A real form can lie above another if it is made at high pressure or temperature. DFT can also misrank two forms, as r²SCAN puts rutile above anatase, and hcp Co above bcc.", "In a wide-gap oxide of Ti, V, Nb, Ta, Mo or W, the gap in r²SCAN is typically 0 to 15% below the measured edge of absorption, by our tests."], "caution": "Some of these results are doubtful; see the notes after them.", "structure": {"cell": {"a": 7.366, "c": 10.569}, "sites": [["Y", "4e", 0.1865, 0.6865, 0.2615], ["Mo", "2a", 0, 0, 0], ["Mo", "4e", 0.2069, 0.7069, 0.6444], ["O", "4e", 0.1946, 0.6946, 0.4789], ["O", "4e", 0.3734, 0.8734, 0.6904], ["O", "8f", 0.0045, 0.225, 0.704], ["O", "8f", 0.0407, 0.8095, 0.0967]], "relaxed_in": "r²SCAN", "starting_structure": "a calculated one from the Materials Project"}, "values": {"host_band_gap_eV": 7.05, "stable_charges": [1, 0], "further_charges_may_be_stable": true, "transition_levels": [{"charges": "+1/0", "above_valence_band_eV": 5.2, "below_conduction_band_eV": 1.85}]}, "ground_state": {"method": "r²SCAN", "program": "our DFT code", "energy_above_hull_meV_per_atom": 8, "magnetic_order": "none"}, "notes_on_the_results": {"notes": ["As the Fermi level rises through the gap, the defect's charge goes from +1 to 0. (+1/0) lies 5.20 eV above the valence-band top and 1.85 eV below the conduction-band bottom. No negative state was found to be stable in the gap (but no starting structure put a second electron into the first one's distortion).", "Counting from the valence-band top, the study from r²SCAN's energies, in HSE06's gap of 5.0 eV, has (+1/0) at 3.32 eV. That puts (+1/0) 1.71 eV below HSE06's conduction-band bottom. That study's energy at a charge of 0 isn't plain r²SCAN's, whose self-interaction tends to spread a carrier. The trapped electron's energy is taken from its orbital, as calculated in the same structure without that carrier.", "At a charge of +1, it has 1 O at 1.06 Å. At a charge of 0, with one unpaired electron and 82% of the atoms' spin on one Mo, it has 1 O at 0.97 Å.", "At a charge of 0, DD-RSH-CAM leaves a force of 1.3 eV/Å, net of any in the perfect cell, on an atom, so that state might gain up to some tenths of an eV by relaxing. With self-interaction taken out, the study in r²SCAN traps an electron 1.71 eV from the conduction-band bottom, at a charge of 0. Methods can differ by half an eV or more on such a carrier, even on one structure.", "The remaining notes are on the crystal's structure and ground state.", "The crystal lies 8 meV per atom above another structure of this formula, one built by analogy with a form of Sm₂Mo₃O₁₂, in space group C2/c."], "on_the_method": {"known_error": "This sort of defect wasn't checked systematically, but donors' levels deeper than 0.1 eV were 0.4 eV from measured ones on average, and anion vacancies' 0.2 eV."}}, "run_times": {"this_property": ["Our DFT code, r²SCAN DFPT permittivity and Born charges with their ground state (34 atoms, 3×3×3 k-mesh, further k-points of its own for the field's response): 30 s on 16 vCPUs (Intel Xeon).", "Our DFT code, RPA@r²SCAN dielectric matrix at one q-point with its ground state (34 atoms, 2 k-points, 2,392 empty bands, 100 eV screening cutoff): 4.2 min on 16 vCPUs (Intel Xeon).", "Our DFT code, DD-RSH-CAM single point (34 atoms, 8 k-points): 2.0 min on 16 vCPUs (Intel Xeon).", "Our DFT code, DD-RSH-CAM's screened stand-in single point with band energies (34 atoms, 8 k-points, bands at 1 k-point): 2.9 min on 16 vCPUs (Intel Xeon).", "Our DFT code, r²SCAN single point (34 atoms, 3×3×3 k-mesh): 24 s on 4 vCPUs (Intel Xeon).", "Our DFT code, HSE06 single point with band energies (34 atoms, 8 k-points, bands at 1 k-point): 2.3 min on 16 vCPUs (Intel Xeon).", "Our DFT code, r²SCAN single point with band energies (34 atoms, 32 k-points, bands at 4 k-points): 42 s on 4 vCPUs (Intel Xeon).", "Our DFT code, r²SCAN DFPT Γ-point phonons, permittivity and Born charges with their ground state (34 atoms, 3×3×3 k-mesh, further k-points of its own for the field's response): 1.7 min on 16 vCPUs (AMD EPYC).", "pydefect, finite-size charge corrections, 21 runs: 2 to 3 s each on 4 vCPUs, summing to 43 s.", "Its runs, timed or not, include those on the perfect crystal, and the semilocal search for the defect's structures."]}}